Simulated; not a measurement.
{"formula": "CuRuF6", "space_group": "P-1", "property": "electronic permittivity and Born charges", "method": {"name": "HSE06 perturbation theory, with the ions held, on the structure from r²SCAN, in its magnetic order", "program": "dft", "known_error": "In our tests of HSE06 on 15 magnetic insulators, beside four in which it gave no value or didn't finish, the electronic permittivity was typically 6% from the measured one, and no crystal's mean error was much over 10%, except in two compounds of Eu, whose values were 20 and 51% too high, but no tested crystal had a moment on a 4d or 5d metal."}, "notes": ["The indices and the reflectance, at normal incidence, hold well below the gap and above the vibrations, and the polarisability is by Clausius and Mossotti's relation. A single permittivity is a mean over directions, and the single index and the reflectance follow from the mean electronic permittivity. The principal indices are listed lowest first, and the birefringence is their spread.", "Tensors have x along a and y in the plane of a and b, and a Born tensor is that of the atom at its site's listed position, with a row for each direction of the field. An element's sites are numbered in the structure's order.", "The structure's stability wasn't tested in HSE06.", "The remaining notes are on the crystal's structure and ground state.", "r²SCAN can choose the wrong magnetic order, or give one to a crystal that really has none."], "caution": "Some of these results are doubtful; see the notes after them.", "structure": {"cell": {"a": 4.903, "b": 4.966, "c": 5.288, "alpha": 115.78, "beta": 90.05, "gamma": 117.91}, "sites": [["Cu", "1a", 0, 0, 0], ["Ru", "1f", 0.5, 0, 0.5], ["F", "2i", 0.1113, 0.8703, 0.26], ["F", "2i", 0.26, 0.8642, 0.7605], ["F", "2i", 0.4121, 0.5429, 0.2666]], "relaxed_in": "r²SCAN", "starting_structure": "a calculated one from the Open Quantum Materials Database"}, "values": {"electronic_permittivity": 2.84, "refractive_index": 1.68, "principal_refractive_indices": [1.648, 1.692, 1.711], "birefringence": 0.064, "reflectance_below_the_gap": 0.065, "electronic_polarisability_Å3_per_formula_unit": 8.97, "electronic_permittivity_tensor": [[2.82, -0.07, -0.01], [-0.07, 2.76, -0.02], [-0.01, -0.02, 2.93]], "born_charges_e": [{"site": "Cu", "mean": 2.54, "tensor": [[2.57, -0.52, -0.02], [0.31, 2.27, -0.19], [-0.09, -0.19, 2.79]]}, {"site": "Ru", "mean": 4.1, "tensor": [[3.95, 0.28, -0.28], [-0.59, 4.19, 0.3], [0, 0.34, 4.18]]}, {"site": "F1", "mean": -1.1, "tensor": [[-1.5, 0.32, -0.81], [0.33, -0.63, 0.26], [-0.84, 0.24, -1.15]]}, {"site": "F2", "mean": -1.1, "tensor": [[-1.11, -0.46, 0.75], [-0.48, -0.97, 0.53], [0.68, 0.51, -1.22]]}, {"site": "F3", "mean": -1.13, "tensor": [[-0.64, 0.27, 0.21], [0.29, -1.63, -0.85], [0.21, -0.83, -1.11]]}]}, "ground_state": {"method": "r²SCAN", "program": "dft", "energy_above_hull_meV_per_atom": 0, "magnetic_order": "ferromagnetic"}, "notes_on_the_results": {"notes": ["Where the gap without exact exchange is narrow or closed, as it is here, HSE06's electronic permittivity can be far off.", "The remaining notes are on the crystal's structure and ground state.", "The crystal's relaxation began in space group R-3 with 8 atoms in the primitive cell, and didn't keep that symmetry.", "The gap depends on the magnetic order: on the k-points of the final runs in r²SCAN, an order with opposed spins at +3.1 meV per Cu or Ru atom has a gap about 0.4 eV wider than the given order's.", "Without a U, the gap in r²SCAN of a compound with moments on an open d shell can be several times too narrow.", "The ground state leaves out spin–orbit coupling, which is strong on Ru, and can change or remove the moments, and with them the order and any gap."]}, "run_times": {"this_property": ["HSE06 single point (8 atoms, 100 k-points, spin-polarised): 23 s on 16 vCPUs (AMD EPYC).", "HSE06 DFPT permittivity and Born charges with their ground state (8 atoms, 100 k-points, further k-points of its own for the field's response, spin-polarised): 5.4 min on 16 vCPUs (AMD EPYC).", "Together these used 92 vCPU-minutes."]}}